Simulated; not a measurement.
{"formula": "LiZrIrSn", "space_group": "F-43m", "property": "spin–orbit splittings at the band edges", "method": {"name": "r²SCAN with spin–orbit coupling", "program": "dft", "known_error": "In our tests on 11 semiconductors with no atom heavier than tellurium, r²SCAN's split-off energies were typically 5% under the measured ones (in Carrier and Wei, arXiv:cond-mat/0403409), while its gaps are usually too narrow, and its spin splittings have had only one test against measurement (Sakano et al., arXiv:1205.3005)."}, "notes": ["The bands, and so the gap, were made self-consistent with spin–orbit coupling, with no atom moved.", "Coordinates of k are in the reciprocal axes of the conventional cell.", "The remaining notes are on the crystal's structure and ground state.", "In an intermetallic compound, boride, carbide or silicide of a transition metal, the gap in r²SCAN can be too wide as well as too narrow."], "values": {"r²SCAN_gap_without_the_coupling_eV": 1.78, "r²SCAN_gap_with_the_coupling_eV": 1.74, "valence_top_at": "near k = (0.49, 0.49, 0.49)", "conduction_bottom_at": "X", "valence_spin_splitting_meV": 6, "valence_spin_splitting_coefficient_α_eV_Å": 0.13, "conduction_spin_splitting_meV": 0, "conduction_spin_splitting_coefficient_α_eV_Å": "under 0.05"}, "structure": {"cell": {"a": 6.458}, "sites": [["Li", "4a", 0, 0, 0], ["Zr", "4c", 0.25, 0.25, 0.25], ["Ir", "4b", 0.5, 0.5, 0.5], ["Sn", "4d", 0.75, 0.75, 0.75]], "relaxed_in": "r²SCAN", "starting_structure": "a calculated one from the Open Quantum Materials Database"}, "ground_state": {"method": "r²SCAN", "program": "dft", "energy_above_hull_meV_per_atom": 0, "magnetic_order": "none"}, "notes_on_the_results": {"notes": ["Without the coupling, neither edge is a threefold level that lies clear of the other bands, so no split-off energy is given.", "Spins at the valence edge: the band's two branches lie 5.9 meV apart. The edge lies 0.023 Å⁻¹ from L, where time reversal makes them meet, and 1.6 meV higher than the band there. Near L they part by 2αk, with a linear coefficient α of 0.13 eV Å along [1 1 1] and next to nothing across it. The two branches carry next to no spin.", "Spins at the conduction edge: the band's two branches lie within 1 meV of each other. Near X they have no splitting that is linear in k, or one with a coefficient under 0.05 eV Å. The fit gives about 0.048, which is too small to be resolved here."]}, "run_times": {"this_property": ["r²SCAN+SOC single point with band energies (4 atoms, 5×5×5 k-mesh, with a search for the band edges over many further k-points): 9 s on 4 vCPUs (AMD EPYC)."]}}